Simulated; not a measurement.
{"fragment": "Co(iPr-amd)2", "formula": "CoC16H34N4", "covered_by": "Cl*, 8 in the cell, or 5.1 a nm²", "abbreviations": {"iPr-amd": "N,N'-diisopropylacetamidinate, C8H17N2"}, "face": "CoSi(100)", "about": "Part of a network of reactions for the thermal atomic layer deposition of CoSi on itself. The slab was cut from the crystal at rev-vdW-DF2's lattice (a = 4.419 Å), and is 7.5 Å thick, with its lowest 50% of atoms held and Co and Si outermost. In rev-vdW-DF2 it had the lowest surface energy, by only 1 to 3%, of 29 endings of 6 low-index faces that aren't polar, each in its smallest cell, at chemical potentials midway between those of the film's equilibria with its two neighbouring solids. In rev-vdW-DF2's tests of this slab with Cl, CO and an adatom, a finer k-mesh than the energies' moved an energy of adsorption by up to 0.008 eV (0.5%), a wider cell (where the site was the same) by 0.005 eV (0.3%), and more held layers by 0.01 eV (0.7%), where the percentages are of those energies' mean size. The clean slab has no moment in rev-vdW-DF2, but r²SCAN+rVV10 has a magnetic state that is 20 meV an atom lower, which isn't used.", "method": "Plane-wave PAW DFT in our DFT code. rev-vdW-DF2 made the structures and vibrations, from starts that learned potentials proposed, and r²SCAN+rVV10, optB88-vdW and RPBE are single points on those structures. optB88-vdW is close kin to rev-vdW-DF2, so their agreement shows little. RPBE has no dispersion, so it binds large fragments too weakly, to the slab and to each other. A star marks what is adsorbed. Energies are electronic, with no zero-point energy unless they say so. PET-MAD ran with D3 dispersion. The slab is Co64Si64, with its lowest 64 atoms held, in a cell of 1.56 nm² by 27.5 Å, with a dipole correction. Its k-mesh is 2×2 shifted for structures and 2×2 shifted for energies, which are extrapolated from a Gaussian smearing of 0.2 eV. Each energy had a search for lower electronic states. rev-vdW-DF2's also tested for a magnet, and the other methods have spin only where it found one. In a bond or a structure the slab's atoms are marked (s) and the layer's (l), and z is from the slab's highest atom under the layer alone. Atoms count as bonded within 1.22 times the sum of their covalent radii plus 0.1 Å, and hollows of different stacking aren't told apart. Wavenumbers are with the slab held still, so by the reduced mass the stretch of a bond to one of its atoms is too low, by up to about half where that atom is much the lighter. The layer is held still too, so the stretch of a heavy atom's bond to one of its light atoms can be several times too low. The layer's copies are spectators, and whatever the equation names is added to them. Every structure has that same count, which stay whole on the slab but are arranged anew, and its energy is taken against the layer alone, as its own search arranged it, which needn't be the lowest way. What is added can squeeze the spectators into the rest of a small cell, which can cost more than on a wide face at this coverage. Only a metal atom that is added, bare or in a complex, may bond to spectators, and not if one of its ligands is their like. Any other bond to one counts as another species, and so as another step. Whether such a layer would form, or last at a process's temperature, isn't tested here.", "the_layer_alone_in_rev-vdW-DF2": {"copies_by_their_bonds": {"Cl to 1 Co and 1 Si": 8}}, "known_errors": ["Against 9 binding energies of H, O and small molecules on Ru, Rh and Ir, derived from measurements, the mean absolute error was 0.33 eV (29% of the mean size) in rev-vdW-DF2, 0.49 (43%) in r²SCAN+rVV10, 0.33 (29%) in optB88-vdW and 0.29 (25%) in RPBE. In rev-vdW-DF2, all of them were too strong. RPBE's error is mostly that of NH₃ and two alkanes, which it binds too weakly or not at all. In rev-vdW-DF2, 7 differences between them of over 0.2 eV (0.61 on average) were 25% off, and 100% had the right sign. So rev-vdW-DF2 missed our pass mark (0.2 eV and 25%, with differences under 50% off and 85% right in sign). Trends between faces are barely tested. No measured case had a halogen, a precursor or a large ligand, or was on Mo or a compound.", "In all 26 whole reactions that were checked against tabulated enthalpies (of metal halides, carbonyls and RuO₄), all four methods put the way from the gaseous precursor to the film too far uphill, by a mean 1.6 to 1.9 eV a molecule (47% to 57% of the mean size). Their spread doesn't show this error, and how it's shared among the steps is unknown.", "That check is of clean faces. Among spectators only two values were checked, water's binding among O on Ru and CO's barrier to burning among O on Rh (with 0.44 of a layer, against the measured 0.5), and the mean absolute error was 0.18 eV (20% of the mean size) in rev-vdW-DF2, 0.33 (37%) in r²SCAN+rVV10, 0.18 (21%) in optB88-vdW and 0.27 (30%) in RPBE. These are too few for a pass.", "A lower arrangement may exist. A fragment that is no step's reactant has seldom had such a start.", "Of 161 random states and tops on covered faces, a search twice as long from another seed found one lower by over 0.1 eV for 29 (18%), by 1.12 eV at most, and only a higher one for 25. It found one for 1 of the 2 that had none.", "In 14 random cases with no spin in the narrower cells, VASP's r²SCAN+rVV10 gave the saddles' heights over their two ends within 0.008 eV of this program's on average (1.0% of their mean size), and 0.04 eV at worst."], "search": "The learned potential PET-MAD relaxed 56 starts, and then 48 changes to the lowest. The starts brought the free molecule down onto the layer or into a hole in it, or took its poses from the clean face, so a lower form may lie behind a barrier. One more had DFT's state on the clean face, held while the spectators settled. Another learned potential relaxed the lowest again. DFT relaxed 5 of the proposed structures.", "reaction": "Co(iPr-amd)2(g) → Co(iPr-amd)2*", "its_energy_eV": {"covered": {"rev-vdW-DF2": -1.72, "optB88-vdW": -2.1, "RPBE": 0.07, "range": "2.17 eV, 167% of their mean size (0.38 eV without RPBE)", "signs": "differ, but only by RPBE's"}, "clean": {"rev-vdW-DF2": -4.35, "optB88-vdW": -4.43, "RPBE": -0.25}}, "rise_from_the_clean_face_eV": {"rev-vdW-DF2": 2.63, "optB88-vdW": 2.33, "RPBE": 0.32, "range": "2.31 eV, 131% of their mean size (0.30 eV without RPBE)", "signs": "agree"}, "entrance": "PET-MAD pressed the molecule through the layer onto the slab and lifted it off in several ways, and DFT relaxed only the highest point of the lowest one or two, with the height of its centre held and springs that keep its bonds from stretching far, which can raise it. A point whose layer then moved by over 0.8 Å is passed over, so the easiest way in may be lower. It lay 4.9 Å from the slab, and at -0.69 eV against the free molecule in rev-vdW-DF2. So no clear barrier over the gas was seen, but the potential may hide one further in.", "in_rev-vdW-DF2": {"bonded": "it lies clear of the slab", "bonded_on_the_clean_face": "Co to 3 Co and 2 Si; N to 1 Si (×2); N to 1 Co (×2)", "bonds_to_the_slab_Å": "none, and the nearest contact is 3.74 Å", "own_bonds_Å": {"Co1–C6": 2.35, "C2–C6": 1.5, "Co1–N7": 1.9, "C6–N7": 1.34, "N7–C8": 1.46, "C8–C10": 1.53, "C8–C14": 1.53, "Co1–N18": 1.91, "C6–N18": 1.34, "N18–C19": 1.46, "C19–C21": 1.53, "C19–C25": 1.53, "Co1–C33": 2.36, "C29–C33": 1.5, "Co1–N34": 1.89, "C33–N34": 1.34, "N34–C35": 1.46, "C35–C37": 1.53, "C35–C41": 1.53, "Co1–N45": 1.9, "C33–N45": 1.34, "N45–C46": 1.46, "C46–C48": 1.53, "C46–C52": 1.53}, "bader_charge_e": 0.52, "bader_charges_e": {"Co1": 1.05, "C2": 0.01, "C6": 1.0, "N7": -1.11, "C8": 0.38, "C10": 0.03, "C14": 0.02, "N18": -1.12, "C19": 0.39, "C21": 0.03, "C25": 0.02, "C29": 0.01, "C33": 1.0, "N34": -1.11, "C35": 0.38, "C37": 0.02, "C41": 0.02, "N45": -1.11, "C46": 0.38, "C48": 0.02, "C52": 0.02}, "work_function_eV": {"the_layer_alone": 5.61, "with_it": 4.29}, "moment_of_the_cell_μB": 1.57, "wavenumbers_cm-1": "31 37 38 44 49 52 57 59 63 71 81 86 105 115 128 137 140 142 147 149 151 179 191 193 200 205 219 221 237 242 244 255 259 272 280 293 300 326 364 391 393 404 409 426 432 445 450 469 500 535 536 547 591 609 685 784 801 808 816 857 870 897 898 899 901 904 907 924 925 927 929 986 1002 1003 1005 1046 1066 1103 1104 1112 1116 1120 1127 1131 1148 1150 1159 1187 1201 1289 1296 1308 1309 1320 1320 1323 1333 1340 1343 1347 1349 1349 1351 1364 1365 1366 1368 1399 1403 1423 1424 1424 1425 1429 1432 1432 1434 1435 1436 1439 1441 1443 1450 1450 1452 1456 1456 1459 1469 1492 1499 2911 2916 2942 2943 2946 2948 2949 2950 2953 2954 2958 2961 2977 2979 3007 3008 3011 3011 3011 3012 3013 3014 3015 3016 3021 3027 3028 3029 3031 3036 3038 3041 3062 3075", "to_the_nearest_spectators_Å": ["H30–Cl(l) 2.63", "H5–Cl(l) 2.79", "H28–Cl(l) 2.82"], "structure_Å": "Co1 0.00 0.00 5.59; C2 2.81 -2.61 5.49; H3 3.50 -2.54 6.35; H4 2.45 -3.64 5.42; H5 3.40 -2.40 4.58; C6 1.70 -1.62 5.65; N7 1.86 -0.31 5.83; C8 3.14 0.37 5.66; H9 3.94 -0.39 5.73; C10 3.38 1.37 6.80; H11 3.37 0.85 7.77; H12 4.35 1.87 6.67; H13 2.59 2.14 6.82; C14 3.22 1.01 4.27; H15 4.16 1.57 4.14; H16 2.38 1.70 4.12; H17 3.16 0.24 3.49; N18 0.39 -1.87 5.65; C19 -0.24 -3.14 5.30; H20 0.54 -3.92 5.27; C21 -1.26 -3.54 6.37; H22 -1.72 -4.50 6.10; H23 -2.05 -2.79 6.47; H24 -0.76 -3.65 7.35; C25 -0.85 -3.05 3.90; H26 -1.50 -2.17 3.80; H27 -0.06 -2.96 3.13; H28 -1.44 -3.94 3.67; C29 -2.77 2.67 5.45; H30 -3.00 2.98 4.42; H31 -2.46 3.57 6.01; H32 -3.69 2.29 5.90; C33 -1.69 1.63 5.46; N34 -0.37 1.85 5.52; C35 0.31 3.15 5.51; H36 1.37 2.90 5.35; C37 -0.10 4.04 4.33; H38 0.62 4.85 4.22; H39 -1.09 4.50 4.47; H40 -0.12 3.47 3.39; C41 0.23 3.87 6.86; H42 0.55 3.20 7.67; H43 -0.79 4.21 7.08; H44 0.88 4.75 6.85; N45 -1.86 0.30 5.41; C46 -3.13 -0.42 5.32; H47 -2.83 -1.46 5.11; C48 -3.89 -0.44 6.64; H49 -4.75 -1.12 6.57; H50 -4.28 0.56 6.91; H51 -3.24 -0.78 7.46; C52 -4.00 0.01 4.13; H53 -4.80 -0.73 3.98; H54 -3.40 0.06 3.21; H55 -4.48 0.99 4.29; Cl(l) -3.68 3.48 1.93; Cl(l) 2.59 -2.75 1.94; Cl(l) -0.54 -5.95 1.91"}, "notes": ["Each method takes the free molecule at its own lowest spin, with 1 unpaired electron in rev-vdW-DF2, but 3 in r²SCAN+rVV10 and 3 in RPBE. On the surface they all began from rev-vdW-DF2's spin, so one that favours another may bind it too weakly, by up to several tenths of an eV.", "Co(iPr-amd)2* is bound differently on the clean face (Co to 3 Co and 2 Si; N to 1 Si (×2); N to 1 Co (×2)), so the two faces' values are of unlike states."], "doubts": ["Some of these results are doubtful; see the notes after them."], "notes_on_the_results": {"doubts": ["Co(iPr-amd)2* has a moment, but r²SCAN+rVV10 would make the whole slab a magnet. So that method ran without spin, and its energy includes rev-vdW-DF2's change with spin, of -0.28 eV.", "Co(iPr-amd)2* has no bond to the surface, but a Bader charge of +0.52 e in rev-vdW-DF2. The energy of such a transfer of charge depends on the cell's area, and these functionals tend to overstate it.", "Co(iPr-amd)2* on the clean face has a moment, but r²SCAN+rVV10 would make the whole slab a magnet. So that method ran without spin, and its energy includes rev-vdW-DF2's change with spin, of -0.08 eV."]}, "run_times": ["a search for a fragment's layers with the learned potential PET-MAD (152 atoms): 6,152 s on 16 vCPUs (AMD EPYC).", "anneals by molecular dynamics, and relaxations with a learned potential, and not DFT (136 atoms): 141 s on one shared H100.", "relaxations with a learned potential, and not DFT, 2 runs (136 to 191 atoms): 2 s each on one shared H100.", "rev-vdW-DF2 relaxation of a slab in our DFT code, 9 runs (136 to 191 atoms): 113 to 7,251 s each on 16 vCPUs (AMD EPYC, Intel Xeon).", "rev-vdW-DF2 single point on a slab in our DFT code, with a search for lower electronic states, 9 runs (136 to 191 atoms): 71 to 4,014 s each on 16 vCPUs (AMD EPYC, Intel Xeon).", "a search for a fragment's poses with the learned potential PET-MAD (183 atoms): 3,096 s on 16 vCPUs (AMD EPYC).", "a search for a fragment's poses among spectators with the learned potential PET-MAD (191 atoms): 3,308 s on 16 vCPUs (AMD EPYC).", "a search for spectators' places around a held fragment with the learned potential PET-MAD (191 atoms): 289 s on 16 vCPUs (Intel Xeon).", "r²SCAN+rVV10 single point on a slab in our DFT code, with a search for lower electronic states, 4 runs (136 to 191 atoms): 246 to 1,202 s each on 16 vCPUs (AMD EPYC, Intel Xeon).", "optB88-vdW single point on a slab in our DFT code, with a search for lower electronic states, 4 runs (136 to 191 atoms): 56 to 1,309 s each on 16 vCPUs (AMD EPYC, Intel Xeon).", "RPBE single point on a slab in our DFT code, with a search for lower electronic states, 4 runs (136 to 191 atoms): 40 to 2,845 s each on 16 vCPUs (AMD EPYC, Intel Xeon).", "rev-vdW-DF2 force constants of an adsorbate by finite differences in our DFT code, 10 runs (191 atoms): 1,438 to 4,386 s each on 16 vCPUs (AMD EPYC, Intel Xeon).", "rev-vdW-DF2 relaxation with a molecule's height held in our DFT code, with the learned potential PET-MAD choosing the steps (191 atoms): 2,513 s on 16 vCPUs (Intel Xeon)."]}